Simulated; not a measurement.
{"formula": "Mg4Rh2Cu", "space_group": "R-3m", "property": "relaxed structure and formation energy", "method": {"name": "r²SCAN", "program": "dft", "known_error": "On alloys and other crystals with few anions or none in our tests, it missed measured formation enthalpies by 0.05 eV per atom and volumes by 1.5% on average. Its competing phases and elements may have used any of our builds. Put on one zero, their energies agreed within 0.13 meV per atom in nine of ten, but about one magnetic run in fifty ended in another state."}, "notes": ["A learned potential took the relaxation's first steps, and DFT finished it. No distortion of lower symmetry was looked for, except any that an order of spins or orbitals brings, so the crystal may be unstable against one.", "The hull is built from a list of measured and predicted phases of these elements, in the same method. Most of those were relaxed by a learned potential and then loosely by DFT, which in a few left the potential's cell as it was.", "In our tests the cohesive energies of 22 transition metals missed by 0.4 eV per atom on average, and a compound carries its elements' errors in proportion.", "The states at the Fermi level are averaged over about 0.1 eV.", "A label such as Mg1 counts that element's sites, in the structure's order.", "The formation energy is relative to hcp Mg, fcc Rh and fcc Cu.", "Our list of phases has no other structure of this formula, so none was compared."], "structure": {"cell": {"a": 4.417, "c": 20.676}, "sites": [["Mg", "6c", 0, 0, 0.1308], ["Mg", "6c", 0, 0, 0.3874], ["Rh", "6c", 0, 0, 0.2614], ["Cu", "3a", 0, 0, 0]], "relaxed_in": "r²SCAN", "before_relaxation": {"source": "a calculated one from the Alexandria database", "space_group": "R-3m", "cell": {"a": 4.436, "c": 21.18}, "sites": [["Mg", "6c", 0, 0, 0.1301], ["Mg", "6c", 0, 0, 0.3842], ["Rh", "6c", 0, 0, 0.2589], ["Cu", "3a", 0, 0, 0]]}}, "values": {"formation_energy_eV_per_atom": -0.285, "energy_above_hull_meV_per_atom": 93, "cohesive_energy_eV_per_atom": 3.37, "band_gap_eV": 0.0, "states_at_fermi_level_per_eV_per_atom": 0.33, "unenhanced_sommerfeld_coefficient_mJ_per_K2_per_mol_of_atoms": 0.77, "density_g_per_cm3": 5.23, "volume_Å3_per_atom": 16.64, "magnetic_order": "none", "dimensions_of_bonding": 3, "is_polar": false, "nearest_neighbours_Å": {"Mg–Rh": 2.58, "Mg–Cu": 2.7}, "neighbours": {"Mg1": "4 Rh (1 at 2.70 and 3 at 2.83 Å), 1 Cu at 2.70 Å and 6 Mg (3 at 2.95 and 3 at 3.00 Å)", "Mg2": "4 Rh (3 at 2.58 and 1 at 2.60 Å), 3 Cu at 2.78 Å and 3 Mg at 3.00 Å", "Rh": "8 Mg at 2.58 to 2.83 Å and 3 Cu at 2.95 Å", "Cu": "8 Mg (2 at 2.70 and 6 at 2.78 Å) and 6 Rh at 2.95 Å"}, "shortest_distances_of_other_pairs_Å": {"Rh–Rh": 3.92}, "lowest_mixture_of_other_formulas": [{"formula": "Mg2Rh", "space_group": "I4/mmm", "share_of_atoms": 0.571, "formation_energy_eV_per_atom": -0.429, "structure_is_from": "the Materials Project"}, {"formula": "Mg3Rh2Cu", "space_group": "Cmmm", "share_of_atoms": 0.286, "formation_energy_eV_per_atom": -0.401, "structure_is_from": "Alexandria"}, {"formula": "MgCu2", "space_group": "Fd-3m", "share_of_atoms": 0.143, "formation_energy_eV_per_atom": -0.126, "structure_is_from": "the Materials Project"}], "energy_above_that_mixture_meV_per_atom": 93}, "notes_on_the_results": {"notes": ["No lower state came from starting with parallel spins."]}, "run_times": {"relaxation_and_ground_state": ["The learned potential PET-MAD, first guess at the structure, which DFT may not use (7 atoms): 13 s on 4 vCPUs (AMD EPYC).", "r²SCAN single point, 5 runs (7 atoms): from 6 s (256 k-points, light settings) to 14 s (864 k-points) on 4 vCPUs (AMD EPYC), summing to 47 s.", "r²SCAN relaxation (7 atoms, 392 k-points, 6 steps): 18 s on 4 vCPUs (AMD EPYC).", "r²SCAN relaxation (7 atoms, 864 k-points, 5 steps): 11 s on 16 vCPUs (AMD EPYC).", "r²SCAN single point with band energies (7 atoms, 392 k-points, bands at 213 k-points): 18 s on 4 vCPUs (AMD EPYC).", "Together these used 9.3 vCPU-minutes."]}}